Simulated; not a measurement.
{"formula": "YGaSi", "space_group": "P6_3/mmc", "property": "Bader charges", "method": {"name": "r²SCAN, with Bader's analysis of the density", "program": "our DFT code", "known_error": "In our tests on over 100 crystals, our DFT code's and VASP's mean charges of an element differed by 0.01 e in the median, and by about 0.3 e at most, in perchlorates, where our DFT code's match a calculation with all the electrons."}, "notes": ["A Bader charge is not an oxidation state: in a salt it's usually smaller, and in an alloy it also counts how the atoms share the space.", "Our own script averages the atoms' charges, and gives any maximum of the density on a bond between two like atoms of a non-metal or metalloid to those atoms.", "Electrons between the atoms, as in an electride, count as an atom's unless the density has a maximum there."], "structure": {"cell": {"a": 4.094, "c": 16.197}, "sites": [["Y", "2a", 0, 0, 0], ["Y", "2b", 0, 0, 0.25], ["Ga", "4f", "1/3", "2/3", 0.1275], ["Si", "4f", "1/3", "2/3", 0.6228]], "relaxed_in": "r²SCAN", "starting_structure": "a calculated one from the Alexandria database"}, "values": {"mean_charges_e": {"Y": 1.58, "Ga": -0.63, "Si": -0.95}, "mean_basin_volumes_Å3": {"Y": 16.2, "Ga": 20.0, "Si": 22.6}}, "ground_state": {"method": "r²SCAN", "program": "our DFT code", "energy_above_hull_meV_per_atom": 29, "magnetic_order": "none"}, "notes_on_the_results": {"notes": ["The remaining notes are on the crystal's structure and ground state.", "The crystal lies 29 meV per atom above another structure of this formula, one from Alexandria in space group Imma."]}, "run_times": {"this_property": ["Our DFT code, r²SCAN single point with Bader charges (12 atoms, 432 k-points): 22 s on 4 vCPUs (Intel Xeon)."]}}